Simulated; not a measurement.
{"material": "amorphous Al₀.₇Mg₀.₃O₁.₃₅ on GaN", "family": "amorphous insulators on GaN and silicon carbide", "design": {"channel": "GaN", "host": "Al", "guest": "Mg", "share": 0.3, "nitrogen": 0}, "what": "one periodic stack of amorphous Al₀.₇Mg₀.₃O₁.₃₅ and GaN(0001), with two interfaces", "formula": "Al40Ga120Mg17H18N120O86", "method": "Quenched from the melt with the learned potential PET-MAD, and partly relaxed in r²SCAN with the channel's inner planes held. The barriers use this stack's line-up, HSE06 edges for the channel, and dielectric-dependent PBE0 edges for the vibrating glass. The channel is two mirrored halves, whose backs are capped with hydrogen and face each other across a gap.", "check_against_measurements": {"summary": "Barriers for holes were compared with 18 photoemission values from three groups, mostly of simple oxides on GaN. A change of insulator within one group's values was 0.63 eV off, against 1.03 eV for predicting no change, but among the metal oxides alone it was hardly better than predicting no change. Barriers for electrons failed the same check (1.6 eV off, no better than no change), and oxynitrides, the interface's own dipole and the other properties are unchecked.", "properties": {"barrier for holes": {"bar": "missed, with an error in a change of 0.63 eV, where 0.5 was allowed and predicting no change gives 1.03", "least_change_taken_as_resolved": "0.65 eV"}}, "failed": {"barrier for electrons": "an error in a change of 1.63 eV, against a bar of 0.50 and 1.60 for predicting no change"}}, "known_limit": "Against 12 measured cases on GaN and SiC, ten of this method's conduction edges were within about 0.8 eV, as often high as low. MgO's was about 3 eV too low, and that of an oxide of Al and Ti 1.5 eV too high. So a change in the barrier for electrons between insulators was no better than predicting none.", "caveats": ["By our own rule, a cell is partly crystallised if its cations' strongest Bragg peak is over half a perfect crystal's. Glassy ones have 0.15 to 0.4 of it, and some lie between.", "The hybrid's gaps of these glasses can miss those of real films by about 2 eV either way. Silica's is 9.9 eV against a measured 8.9 (Afanas'ev and Stesmans, 2000), and MgO's barriers on GaN are 2.3 eV for holes and 0.1 for electrons, against a measured 1.2 and 2.8 (Supardan and colleagues, 2019)."], "against_photoemission": "This very pair wasn't compared. In the check's Al₂O₃ on GaN, the insulator's conduction edge over the channel's valence edge is 0.13 eV above the median of 3 series of measurements (whose values span 0.8 eV), and the barrier for holes is within 0.1 eV of the median of 2 series of measurements (whose values span 0.8 eV). This design may miss by another amount.", "quench_ps": 13.8, "partly_crystallised": false, "strongest_bragg_peak_of_the_cations": 0.218, "barriers_ev": {"electrons": 1.677, "holes": 2.124}, "r2scan_gap_at_one_k_point_ev": 2.25, "largest_force_left_ev_angstrom": 0.071, "structure_from_learned_potential": {"lattice_angstrom": [[9.567, 5.524, 0.0], [-9.567, 5.524, 0.0], [0.0, 0.0, 47.187]], "sites_fractional": [["Ga", 0.002, 0.5043, 0.594], ["Ga", 0.166, 0.8411, 0.593], ["Ga", 0.9949, 0.9976, 0.5971], ["Ga", 0.1669, 0.3355, 0.5945], ["Ga", 0.3326, 0.6703, 0.5919], ["Ga", 0.3346, 0.1665, 0.5962], ["Ga", 0.4986, 0.5028, 0.5941], ["Ga", 0.6699, 0.8361, 0.5958], ["Ga", 0.5009, 0.0036, 0.5926], ["Ga", 0.6724, 0.3365, 0.594], ["Ga", 0.8331, 0.6661, 0.5951], ["Ga", 0.831, 0.1647, 0.5927], ["N", 0.1661, 0.6725, 0.5807], ["N", 0.3334, 0.0023, 0.58], ["N", 0.1649, 0.1653, 0.5832], ["N", 0.3318, 0.5018, 0.5801], ["N", 0.5025, 0.8354, 0.5808], ["N", 0.5013, 0.335, 0.5818], ["N", 0.6674, 0.6686, 0.5818], ["N", 0.8344, 0.0001, 0.5806], ["N", 0.6672, 0.1686, 0.5799], ["N", 0.8363, 0.5031, 0.5803], ["N", 0.9977, 0.8357, 0.5812], ["N", 0.9995, 0.3352, 0.5812], ["Ga", 0.1662, 0.6674, 0.5391], ["Ga", 0.3333, 0.0005, 0.5391], ["Ga", 0.1662, 0.1657, 0.5406], ["Ga", 0.3332, 0.4997, 0.539], ["Ga", 0.5012, 0.8339, 0.5394], ["Ga", 0.5, 0.3332, 0.5401], ["Ga", 0.6671, 0.6672, 0.54], ["Ga", 0.8338, 0.9994, 0.5396], ["Ga", 0.667, 0.1673, 0.5389], ["Ga", 0.8336, 0.5007, 0.5393], ["Ga", 0.9991, 0.8338, 0.5397], ["Ga", 0.0002, 0.3338, 0.5396], ["N", 0.0, 0.5, 0.526], ["N", 0.1667, 0.8333, 0.526], ["N", 0.0, 0.0, 0.526], ["N", 0.1667, 0.3333, 0.526], ["N", 0.3333, 0.6667, 0.526], ["N", 0.3333, 0.1667, 0.526], ["N", 0.5, 0.5, 0.526], ["N", 0.6667, 0.8333, 0.526], ["N", 0.5, 0.0, 0.526], ["N", 0.6667, 0.3333, 0.526], ["N", 0.8333, 0.6667, 0.526], ["N", 0.8333, 0.1667, 0.526], ["Ga", 0.0, 0.5, 0.4845], ["Ga", 0.1667, 0.8333, 0.4845], ["Ga", 0.0, 0.0, 0.4845], ["Ga", 0.1667, 0.3333, 0.4845], ["Ga", 0.3333, 0.6667, 0.4845], ["Ga", 0.3333, 0.1667, 0.4845], ["Ga", 0.5, 0.5, 0.4845], ["Ga", 0.6667, 0.8333, 0.4845], ["Ga", 0.5, 0.0, 0.4845], ["Ga", 0.6667, 0.3333, 0.4845], ["Ga", 0.8333, 0.6667, 0.4845], ["Ga", 0.8333, 0.1667, 0.4845], ["N", 0.1667, 0.6667, 0.471], ["N", 0.3333, 1.0, 0.471], ["N", 0.1667, 0.1667, 0.471], ["N", 0.3333, 0.5, 0.471], ["N", 0.5, 0.8333, 0.471], ["N", 0.5, 0.3333, 0.471], ["N", 0.6667, 0.6667, 0.471], ["N", 0.8333, 1.0, 0.471], ["N", 0.6667, 0.1667, 0.471], ["N", 0.8333, 0.5, 0.471], ["N", 0.0, 0.8333, 0.471], ["N", 1.0, 0.3333, 0.471], ["Ga", 0.1667, 0.6667, 0.4295], ["Ga", 0.3333, 1.0, 0.4295], ["Ga", 0.1667, 0.1667, 0.4295], ["Ga", 0.3333, 0.5, 0.4295], ["Ga", 0.5, 0.8333, 0.4295], ["Ga", 0.5, 0.3333, 0.4295], ["Ga", 0.6667, 0.6667, 0.4295], ["Ga", 0.8333, 1.0, 0.4295], ["Ga", 0.6667, 0.1667, 0.4295], ["Ga", 0.8333, 0.5, 0.4295], ["Ga", 0.0, 0.8333, 0.4295], ["Ga", 1.0, 0.3333, 0.4295], ["N", 0.0, 0.5, 0.4159], ["N", 0.1667, 0.8333, 0.4159], ["N", 0.0, 0.0, 0.4159], ["N", 0.1667, 0.3333, 0.4159], ["N", 0.3333, 0.6667, 0.4159], ["N", 0.3333, 0.1667, 0.4159], ["N", 0.5, 0.5, 0.4159], ["N", 0.6667, 0.8333, 0.4159], ["N", 0.5, 0.0, 0.4159], ["N", 0.6667, 0.3333, 0.4159], ["N", 0.8333, 0.6667, 0.4159], ["N", 0.8333, 0.1667, 0.4159], ["Ga", 0.0, 0.5, 0.3744], ["Ga", 0.1667, 0.8333, 0.3744], ["Ga", 0.0, 0.0, 0.3744], ["Ga", 0.1667, 0.3333, 0.3744], ["Ga", 0.3333, 0.6667, 0.3744], ["Ga", 0.3333, 0.1667, 0.3744], ["Ga", 0.5, 0.5, 0.3744], ["Ga", 0.6667, 0.8333, 0.3744], ["Ga", 0.5, 0.0, 0.3744], ["Ga", 0.6667, 0.3333, 0.3744], ["Ga", 0.8333, 0.6667, 0.3744], ["Ga", 0.8333, 0.1667, 0.3744], ["N", 0.1667, 0.6667, 0.3609], ["N", 0.3333, 1.0, 0.3609], ["N", 0.1667, 0.1667, 0.3609], ["N", 0.3333, 0.5, 0.3609], ["N", 0.5, 0.8333, 0.3609], ["N", 0.5, 0.3333, 0.3609], ["N", 0.6667, 0.6667, 0.3609], ["N", 0.8333, 1.0, 0.3609], ["N", 0.6667, 0.1667, 0.3609], ["N", 0.8333, 0.5, 0.3609], ["N", 0.0, 0.8333, 0.3609], ["N", 1.0, 0.3333, 0.3609], ["H", 0.3333, 1.0, 0.3393], ["H", 0.1667, 0.1667, 0.3393], ["H", 0.3333, 0.5, 0.3393], ["H", 0.5, 0.8333, 0.3393], ["H", 0.6667, 0.6667, 0.3393], ["H", 0.6667, 0.1667, 0.3393], ["H", 0.8333, 0.5, 0.3393], ["H", 0.0, 0.8333, 0.3393], ["H", 1.0, 0.3333, 0.3393], ["Ga", 0.0071, 0.5031, 0.9972], ["Ga", 0.1615, 0.8294, 0.0018], ["Ga", 0.9984, 0.9944, 0.0026], ["Ga", 0.1678, 0.3304, 0.999], ["Ga", 0.3376, 0.662, 0.999], ["Ga", 0.3299, 0.1603, 0.9975], ["Ga", 0.497, 0.4963, 0.0001], ["Ga", 0.6707, 0.8363, 0.998], ["Ga", 0.496, 0.9942, 0.0004], ["Ga", 0.6738, 0.3298, 0.0007], ["Ga", 0.8294, 0.6605, 0.0026], ["Ga", 0.836, 0.1664, 0.0], ["N", 0.1706, 0.6658, 0.0123], ["N", 0.3298, 0.998, 0.0135], ["N", 0.1677, 0.1637, 0.013], ["N", 0.3314, 0.4951, 0.0141], ["N", 0.501, 0.83, 0.0133], ["N", 0.5003, 0.3262, 0.0118], ["N", 0.6638, 0.6659, 0.0135], ["N", 0.8347, 0.0009, 0.0142], ["N", 0.6653, 0.1597, 0.0134], ["N", 0.8398, 0.4984, 0.0142], ["N", 0.9966, 0.8276, 0.0156], ["N", 0.0037, 0.3359, 0.0126], ["Ga", 0.167, 0.6655, 0.0544], ["Ga", 0.3333, 0.0007, 0.0549], ["Ga", 0.1677, 0.1671, 0.0547], ["Ga", 0.333, 0.4996, 0.055], ["Ga", 0.5004, 0.8325, 0.0545], ["Ga", 0.4997, 0.3319, 0.0542], ["Ga", 0.6659, 0.6673, 0.0548], ["Ga", 0.8326, 0.9999, 0.0551], ["Ga", 0.6665, 0.1654, 0.0549], ["Ga", 0.8351, 0.4999, 0.0552], ["Ga", 0.9997, 0.8326, 0.0561], ["Ga", 0.001, 0.3343, 0.0543], ["N", 0.0, 0.5, 0.0686], ["N", 0.1667, 0.8333, 0.0686], ["N", 0.0, 0.0, 0.0686], ["N", 0.1667, 0.3333, 0.0686], ["N", 0.3333, 0.6667, 0.0686], ["N", 0.3333, 0.1667, 0.0686], ["N", 0.5, 0.5, 0.0686], ["N", 0.6667, 0.8333, 0.0686], ["N", 0.5, 0.0, 0.0686], ["N", 0.6667, 0.3333, 0.0686], ["N", 0.8333, 0.6667, 0.0686], ["N", 0.8333, 0.1667, 0.0686], ["Ga", 0.0, 0.5, 0.1101], ["Ga", 0.1667, 0.8333, 0.1101], ["Ga", 0.0, 0.0, 0.1101], ["Ga", 0.1667, 0.3333, 0.1101], ["Ga", 0.3333, 0.6667, 0.1101], ["Ga", 0.3333, 0.1667, 0.1101], ["Ga", 0.5, 0.5, 0.1101], ["Ga", 0.6667, 0.8333, 0.1101], ["Ga", 0.5, 0.0, 0.1101], ["Ga", 0.6667, 0.3333, 0.1101], ["Ga", 0.8333, 0.6667, 0.1101], ["Ga", 0.8333, 0.1667, 0.1101], ["N", 0.1667, 0.6667, 0.1236], ["N", 0.3333, 1.0, 0.1236], ["N", 0.1667, 0.1667, 0.1236], ["N", 0.3333, 0.5, 0.1236], ["N", 0.5, 0.8333, 0.1236], ["N", 0.5, 0.3333, 0.1236], ["N", 0.6667, 0.6667, 0.1236], ["N", 0.8333, 1.0, 0.1236], ["N", 0.6667, 0.1667, 0.1236], ["N", 0.8333, 0.5, 0.1236], ["N", 0.0, 0.8333, 0.1236], ["N", 1.0, 0.3333, 0.1236], ["Ga", 0.1667, 0.6667, 0.1651], ["Ga", 0.3333, 1.0, 0.1651], ["Ga", 0.1667, 0.1667, 0.1651], ["Ga", 0.3333, 0.5, 0.1651], ["Ga", 0.5, 0.8333, 0.1651], ["Ga", 0.5, 0.3333, 0.1651], ["Ga", 0.6667, 0.6667, 0.1651], ["Ga", 0.8333, 1.0, 0.1651], ["Ga", 0.6667, 0.1667, 0.1651], ["Ga", 0.8333, 0.5, 0.1651], ["Ga", 0.0, 0.8333, 0.1651], ["Ga", 1.0, 0.3333, 0.1651], ["N", 0.0, 0.5, 0.1787], ["N", 0.1667, 0.8333, 0.1787], ["N", 0.0, 0.0, 0.1787], ["N", 0.1667, 0.3333, 0.1787], ["N", 0.3333, 0.6667, 0.1787], ["N", 0.3333, 0.1667, 0.1787], ["N", 0.5, 0.5, 0.1787], ["N", 0.6667, 0.8333, 0.1787], ["N", 0.5, 0.0, 0.1787], ["N", 0.6667, 0.3333, 0.1787], ["N", 0.8333, 0.6667, 0.1787], ["N", 0.8333, 0.1667, 0.1787], ["Ga", 0.0, 0.5, 0.2202], ["Ga", 0.1667, 0.8333, 0.2202], ["Ga", 0.0, 0.0, 0.2202], ["Ga", 0.1667, 0.3333, 0.2202], ["Ga", 0.3333, 0.6667, 0.2202], ["Ga", 0.3333, 0.1667, 0.2202], ["Ga", 0.5, 0.5, 0.2202], ["Ga", 0.6667, 0.8333, 0.2202], ["Ga", 0.5, 0.0, 0.2202], ["Ga", 0.6667, 0.3333, 0.2202], ["Ga", 0.8333, 0.6667, 0.2202], ["Ga", 0.8333, 0.1667, 0.2202], ["N", 0.1667, 0.6667, 0.2337], ["N", 0.3333, 1.0, 0.2337], ["N", 0.1667, 0.1667, 0.2337], ["N", 0.3333, 0.5, 0.2337], ["N", 0.5, 0.8333, 0.2337], ["N", 0.5, 0.3333, 0.2337], ["N", 0.6667, 0.6667, 0.2337], ["N", 0.8333, 1.0, 0.2337], ["N", 0.6667, 0.1667, 0.2337], ["N", 0.8333, 0.5, 0.2337], ["N", 0.0, 0.8333, 0.2337], ["N", 1.0, 0.3333, 0.2337], ["H", 0.3333, 1.0, 0.2553], ["H", 0.1667, 0.1667, 0.2553], ["H", 0.3333, 0.5, 0.2553], ["H", 0.5, 0.8333, 0.2553], ["H", 0.6667, 0.6667, 0.2553], ["H", 0.6667, 0.1667, 0.2553], ["H", 0.8333, 0.5, 0.2553], ["H", 0.0, 0.8333, 0.2553], ["H", 1.0, 0.3333, 0.2553], ["Mg", 0.9922, 0.3241, 0.6493], ["Al", 0.3582, 0.7347, 0.8346], ["O", 0.0324, 0.593, 0.9002], ["O", 0.9962, 0.3443, 0.8479], ["Al", 0.0109, 0.9565, 0.8911], ["Al", 0.3664, 0.0132, 0.6523], ["O", 0.5413, 0.3573, 0.7284], ["O", 0.5632, 0.1309, 0.7957], ["O", 0.861, 0.3367, 0.6773], ["Al", 0.6686, 0.9326, 0.81], ["O", 0.6055, 0.381, 0.914], ["Mg", 0.3511, 0.9031, 0.7504], ["O", 0.4071, 0.6254, 0.8565], ["O", 0.7686, 0.4186, 0.8185], ["O", 0.701, 0.4679, 0.6767], ["O", 0.3333, 0.4319, 0.7345], ["Al", 0.3021, 0.9554, 0.9461], ["Al", 0.2183, 0.2144, 0.8107], ["Mg", 0.2183, 0.935, 0.8408], ["O", 0.7752, 0.8427, 0.8069], ["O", 0.6745, 0.8609, 0.6344], ["O", 0.3568, 0.154, 0.6343], ["O", 0.4808, 0.0815, 0.9028], ["Al", 0.1262, 0.4324, 0.8217], ["Al", 0.4789, 0.4119, 0.9007], ["O", 0.3925, 0.335, 0.6821], ["Al", 0.4411, 0.4973, 0.8413], ["Mg", 0.9592, 0.636, 0.8087], ["O", 0.0125, 0.6722, 0.6717], ["O", 0.256, 0.5489, 0.9129], ["O", 0.0458, 0.0874, 0.9161], ["O", 0.8539, 0.6598, 0.6337], ["O", 0.4479, 0.9622, 0.9625], ["Al", 0.9012, 0.8063, 0.7211], ["Al", 0.853, 0.5051, 0.6561], ["Mg", 0.1488, 0.3105, 0.7524], ["Mg", 0.8637, 0.0285, 0.945], ["O", 0.2892, 0.1116, 0.9561], ["O", 0.5871, 0.6003, 0.7082], ["Mg", 0.9105, 0.4182, 0.8769], ["Mg", 0.0809, 0.0901, 0.6963], ["Al", 0.1616, 0.7025, 0.6508], ["Al", 0.1759, 0.0471, 0.7481], ["Mg", 0.6728, 0.1799, 0.6565], ["Al", 0.8204, 0.0115, 0.6528], ["O", 0.1892, 0.6125, 0.8226], ["O", 0.1723, 0.3669, 0.6335], ["O", 0.0067, 0.5788, 0.7703], ["O", 0.0668, 0.3646, 0.7864], ["Al", 0.6848, 0.5088, 0.7106], ["O", 0.3323, 0.5593, 0.6813], ["O", 0.0189, 0.5199, 0.6341], ["Al", 0.3485, 0.4862, 0.9409], ["Al", 0.6314, 0.2475, 0.9003], ["O", 0.682, 0.88, 0.9601], ["O", 0.3134, 0.1318, 0.8222], ["O", 0.9334, 0.7977, 0.9131], ["Al", 0.9693, 0.4085, 0.7632], ["Mg", 0.504, 0.8496, 0.6507], ["O", 0.5109, 0.8025, 0.7222], ["O", 0.2077, 0.739, 0.7313], ["O", 0.4948, 0.826, 0.9019], ["Al", 0.3991, 0.9081, 0.8917], ["O", 0.7751, 0.8368, 0.7367], ["O", 0.3497, 0.6439, 0.9601], ["O", 0.0185, 0.3629, 0.7307], ["O", 0.267, 0.8211, 0.9197], ["O", 0.8075, 0.2958, 0.9108], ["Al", 0.968, 0.8116, 0.9501], ["Al", 0.4455, 0.4025, 0.7583], ["O", 0.9799, 0.9657, 0.9641], ["O", 0.1662, 0.8567, 0.6339], ["O", 0.492, 0.4845, 0.9616], ["O", 0.0511, 0.1054, 0.7398], ["Al", 0.6172, 0.9864, 0.713], ["O", 0.5035, 0.4126, 0.8641], ["O", 0.0225, 0.5001, 0.9555], ["Al", 0.6824, 0.6638, 0.7946], ["O", 0.9256, 0.9691, 0.8609], ["O", 0.1975, 0.3257, 0.9602], ["O", 0.0384, 0.102, 0.8146], ["O", 0.5319, 0.0463, 0.7369], ["O", 0.956, 0.9601, 0.6365], ["Mg", 0.3177, 0.7085, 0.7038], ["O", 0.9603, 0.1578, 0.6795], ["Al", 0.9038, 0.2499, 0.7042], ["O", 0.7794, 0.3207, 0.7644], ["O", 0.6818, 0.3056, 0.8647], ["Mg", 0.6661, 0.4899, 0.9482], ["Al", 0.416, 0.6492, 0.8938], ["Al", 0.4201, 0.1579, 0.792], ["Al", 0.197, 0.191, 0.9379], ["Al", 0.037, 0.6919, 0.7419], ["O", 0.8296, 0.6587, 0.9634], ["O", 0.7923, 0.6048, 0.7825], ["O", 0.7207, 0.0224, 0.7773], ["O", 0.7225, 0.3539, 0.963], ["O", 0.133, 0.8298, 0.9621], ["O", 0.4694, 0.4941, 0.6328], ["O", 0.6621, 0.9979, 0.6766], ["O", 0.8319, 0.1565, 0.6319], ["Mg", 0.5021, 0.8313, 0.9445], ["Al", 0.9449, 0.9208, 0.8252], ["O", 0.6992, 0.3485, 0.6327], ["O", 0.5013, 0.0086, 0.6317], ["O", 0.0371, 0.8334, 0.8189], ["O", 0.4936, 0.8057, 0.8101], ["O", 0.8623, 0.1915, 0.961], ["Mg", 0.524, 0.3566, 0.6508], ["Al", 0.7152, 0.4202, 0.7839], ["Mg", 0.9279, 0.1425, 0.8466], ["O", 0.0467, 0.8598, 0.7443], ["O", 0.53, 0.3424, 0.7829], ["O", 0.2711, 0.3851, 0.8255], ["O", 0.301, 0.0282, 0.7684], ["Al", 0.9847, 0.7102, 0.8865], ["Al", 0.9757, 0.8106, 0.6542], ["Al", 0.8576, 0.3371, 0.9462], ["O", 0.502, 0.5761, 0.911], ["O", 0.3452, 0.8637, 0.8555], ["Al", 0.3278, 0.513, 0.645], ["O", 0.1124, 0.888, 0.876], ["O", 0.2556, 0.0998, 0.714], ["O", 0.858, 0.627, 0.7238], ["O", 0.4865, 0.1399, 0.6788], ["Al", 0.6868, 0.4631, 0.8489], ["O", 0.8544, 0.595, 0.8623], ["O", 0.5541, 0.602, 0.7661], ["Al", 0.157, 0.6218, 0.9273], ["Al", 0.6598, 0.1314, 0.7644], ["Mg", 0.6925, 0.2113, 0.8302], ["O", 0.3233, 0.6672, 0.6319], ["Al", 0.4057, 0.4757, 0.7008], ["O", 0.2738, 0.2524, 0.7741], ["Al", 0.4254, 0.2197, 0.7031], ["Mg", 0.8587, 0.0242, 0.7529], ["O", 0.9588, 0.884, 0.6877], ["O", 0.6053, 0.5611, 0.8246], ["Al", 0.5962, 0.7141, 0.7355], ["O", 0.7827, 0.1144, 0.7265], ["O", 0.3154, 0.3229, 0.9157], ["O", 0.3218, 0.8304, 0.6708], ["O", 0.7368, 0.0646, 0.8353]]}, "structure_after_r2scan": {"lattice_angstrom": [[9.567, 5.524, 0.0], [-9.567, 5.524, 0.0], [0.0, 0.0, 47.187]], "sites_fractional": [["Ga", 0.0028, 0.5059, 0.5945], ["Ga", 0.1664, 0.8422, 0.5932], ["Ga", 0.9954, 0.9984, 0.5974], ["Ga", 0.1677, 0.3367, 0.5947], ["Ga", 0.3334, 0.6716, 0.5922], ["Ga", 0.3356, 0.1676, 0.5965], ["Ga", 0.4993, 0.5041, 0.5943], ["Ga", 0.6706, 0.8376, 0.5961], ["Ga", 0.5014, 0.0047, 0.5929], ["Ga", 0.6733, 0.3379, 0.5943], ["Ga", 0.834, 0.6674, 0.5955], ["Ga", 0.8317, 0.1658, 0.593], ["N", 0.167, 0.6737, 0.5808], ["N", 0.3341, 0.0033, 0.5802], ["N", 0.1657, 0.1665, 0.5834], ["N", 0.3325, 0.5031, 0.5801], ["N", 0.5033, 0.8368, 0.581], ["N", 0.5022, 0.3365, 0.582], ["N", 0.6683, 0.6699, 0.582], ["N", 0.8352, 0.0013, 0.5807], ["N", 0.6679, 0.1698, 0.5802], ["N", 0.8373, 0.5046, 0.5805], ["N", 0.9982, 0.8367, 0.5812], ["N", 0.0003, 0.3367, 0.5814], ["Ga", 0.1663, 0.6676, 0.5393], ["Ga", 0.3334, 0.0007, 0.5393], ["Ga", 0.1661, 0.1658, 0.5408], ["Ga", 0.3333, 0.4999, 0.5392], ["Ga", 0.5014, 0.8341, 0.5396], ["Ga", 0.5001, 0.3334, 0.5403], ["Ga", 0.6672, 0.6674, 0.5402], ["Ga", 0.8339, 0.9996, 0.5397], ["Ga", 0.667, 0.1674, 0.5392], ["Ga", 0.8338, 0.5008, 0.5396], ["Ga", 0.9992, 0.834, 0.5399], ["Ga", 0.0002, 0.334, 0.5398], ["N", 0.0, 0.5, 0.526], ["N", 0.1667, 0.8333, 0.526], ["N", 0.0, 0.0, 0.526], ["N", 0.1667, 0.3333, 0.526], ["N", 0.3333, 0.6667, 0.526], ["N", 0.3333, 0.1667, 0.526], ["N", 0.5, 0.5, 0.526], ["N", 0.6667, 0.8333, 0.526], ["N", 0.5, 0.0, 0.526], ["N", 0.6667, 0.3333, 0.526], ["N", 0.8333, 0.6667, 0.526], ["N", 0.8333, 0.1667, 0.526], ["Ga", 0.0, 0.5, 0.4845], ["Ga", 0.1667, 0.8333, 0.4845], ["Ga", 0.0, 0.0, 0.4845], ["Ga", 0.1667, 0.3333, 0.4845], ["Ga", 0.3333, 0.6667, 0.4845], ["Ga", 0.3333, 0.1667, 0.4845], ["Ga", 0.5, 0.5, 0.4845], ["Ga", 0.6667, 0.8333, 0.4845], ["Ga", 0.5, 0.0, 0.4845], ["Ga", 0.6667, 0.3333, 0.4845], ["Ga", 0.8333, 0.6667, 0.4845], ["Ga", 0.8333, 0.1667, 0.4845], ["N", 0.1667, 0.6667, 0.471], ["N", 0.3333, 1.0, 0.471], ["N", 0.1667, 0.1667, 0.471], ["N", 0.3333, 0.5, 0.471], ["N", 0.5, 0.8333, 0.471], ["N", 0.5, 0.3333, 0.471], ["N", 0.6667, 0.6667, 0.471], ["N", 0.8333, 1.0, 0.471], ["N", 0.6667, 0.1667, 0.471], ["N", 0.8333, 0.5, 0.471], ["N", 0.0, 0.8333, 0.471], ["N", 1.0, 0.3333, 0.471], ["Ga", 0.1667, 0.6667, 0.4295], ["Ga", 0.3333, 1.0, 0.4295], ["Ga", 0.1667, 0.1667, 0.4295], ["Ga", 0.3333, 0.5, 0.4295], ["Ga", 0.5, 0.8333, 0.4295], ["Ga", 0.5, 0.3333, 0.4295], ["Ga", 0.6667, 0.6667, 0.4295], ["Ga", 0.8333, 1.0, 0.4295], ["Ga", 0.6667, 0.1667, 0.4295], ["Ga", 0.8333, 0.5, 0.4295], ["Ga", 0.0, 0.8333, 0.4295], ["Ga", 1.0, 0.3333, 0.4295], ["N", 0.0, 0.5, 0.4159], ["N", 0.1667, 0.8333, 0.4159], ["N", 0.0, 0.0, 0.4159], ["N", 0.1667, 0.3333, 0.4159], ["N", 0.3333, 0.6667, 0.4159], ["N", 0.3333, 0.1667, 0.4159], ["N", 0.5, 0.5, 0.4159], ["N", 0.6667, 0.8333, 0.4159], ["N", 0.5, 0.0, 0.4159], ["N", 0.6667, 0.3333, 0.4159], ["N", 0.8333, 0.6667, 0.4159], ["N", 0.8333, 0.1667, 0.4159], ["Ga", 0.0, 0.5, 0.3744], ["Ga", 0.1667, 0.8333, 0.3744], ["Ga", 0.0, 0.0, 0.3744], ["Ga", 0.1667, 0.3333, 0.3744], ["Ga", 0.3333, 0.6667, 0.3744], ["Ga", 0.3333, 0.1667, 0.3744], ["Ga", 0.5, 0.5, 0.3744], ["Ga", 0.6667, 0.8333, 0.3744], ["Ga", 0.5, 0.0, 0.3744], ["Ga", 0.6667, 0.3333, 0.3744], ["Ga", 0.8333, 0.6667, 0.3744], ["Ga", 0.8333, 0.1667, 0.3744], ["N", 0.1667, 0.6667, 0.3609], ["N", 0.3333, 1.0, 0.3609], ["N", 0.1667, 0.1667, 0.3609], ["N", 0.3333, 0.5, 0.3609], ["N", 0.5, 0.8333, 0.3609], ["N", 0.5, 0.3333, 0.3609], ["N", 0.6667, 0.6667, 0.3609], ["N", 0.8333, 1.0, 0.3609], ["N", 0.6667, 0.1667, 0.3609], ["N", 0.8333, 0.5, 0.3609], ["N", 0.0, 0.8333, 0.3609], ["N", 1.0, 0.3333, 0.3609], ["H", 0.3333, 1.0, 0.3393], ["H", 0.1667, 0.1667, 0.3393], ["H", 0.3333, 0.5, 0.3393], ["H", 0.5, 0.8333, 0.3393], ["H", 0.6667, 0.6667, 0.3393], ["H", 0.6667, 0.1667, 0.3393], ["H", 0.8333, 0.5, 0.3393], ["H", 0.0, 0.8333, 0.3393], ["H", 1.0, 0.3333, 0.3393], ["Ga", 0.0054, 0.5023, 0.9971], ["Ga", 0.16, 0.8287, 0.0018], ["Ga", 0.9967, 0.9936, 0.0027], ["Ga", 0.1668, 0.3299, 0.9992], ["Ga", 0.3369, 0.6611, 0.9993], ["Ga", 0.3284, 0.1599, 0.9975], ["Ga", 0.4957, 0.4958, 0.0001], ["Ga", 0.6693, 0.8364, 0.998], ["Ga", 0.494, 0.9935, 0.0003], ["Ga", 0.6722, 0.3293, 0.0006], ["Ga", 0.8281, 0.6599, 0.0026], ["Ga", 0.8347, 0.1663, 0.0], ["N", 0.1694, 0.6651, 0.0122], ["N", 0.3282, 0.9975, 0.0136], ["N", 0.1665, 0.1631, 0.0131], ["N", 0.3303, 0.4941, 0.0143], ["N", 0.4999, 0.83, 0.0134], ["N", 0.4992, 0.3259, 0.012], ["N", 0.6627, 0.6659, 0.0134], ["N", 0.8335, 0.0009, 0.0142], ["N", 0.6639, 0.1592, 0.0133], ["N", 0.8387, 0.4978, 0.0142], ["N", 0.9954, 0.8269, 0.0156], ["N", 0.0026, 0.3357, 0.0126], ["Ga", 0.1669, 0.6655, 0.0544], ["Ga", 0.333, 0.0006, 0.0549], ["Ga", 0.1676, 0.1671, 0.0547], ["Ga", 0.3329, 0.4994, 0.055], ["Ga", 0.5003, 0.8326, 0.0545], ["Ga", 0.4995, 0.3319, 0.0541], ["Ga", 0.6657, 0.6673, 0.0547], ["Ga", 0.8325, 1.0, 0.0551], ["Ga", 0.6663, 0.1654, 0.0548], ["Ga", 0.835, 0.4998, 0.0551], ["Ga", 0.9994, 0.8325, 0.0561], ["Ga", 0.0009, 0.3344, 0.0543], ["N", 0.0, 0.5, 0.0686], ["N", 0.1667, 0.8333, 0.0686], ["N", 0.0, 0.0, 0.0686], ["N", 0.1667, 0.3333, 0.0686], ["N", 0.3333, 0.6667, 0.0686], ["N", 0.3333, 0.1667, 0.0686], ["N", 0.5, 0.5, 0.0686], ["N", 0.6667, 0.8333, 0.0686], ["N", 0.5, 0.0, 0.0686], ["N", 0.6667, 0.3333, 0.0686], ["N", 0.8333, 0.6667, 0.0686], ["N", 0.8333, 0.1667, 0.0686], ["Ga", 0.0, 0.5, 0.1101], ["Ga", 0.1667, 0.8333, 0.1101], ["Ga", 0.0, 0.0, 0.1101], ["Ga", 0.1667, 0.3333, 0.1101], ["Ga", 0.3333, 0.6667, 0.1101], ["Ga", 0.3333, 0.1667, 0.1101], ["Ga", 0.5, 0.5, 0.1101], ["Ga", 0.6667, 0.8333, 0.1101], ["Ga", 0.5, 0.0, 0.1101], ["Ga", 0.6667, 0.3333, 0.1101], ["Ga", 0.8333, 0.6667, 0.1101], ["Ga", 0.8333, 0.1667, 0.1101], ["N", 0.1667, 0.6667, 0.1236], ["N", 0.3333, 1.0, 0.1236], ["N", 0.1667, 0.1667, 0.1236], ["N", 0.3333, 0.5, 0.1236], ["N", 0.5, 0.8333, 0.1236], ["N", 0.5, 0.3333, 0.1236], ["N", 0.6667, 0.6667, 0.1236], ["N", 0.8333, 1.0, 0.1236], ["N", 0.6667, 0.1667, 0.1236], ["N", 0.8333, 0.5, 0.1236], ["N", 0.0, 0.8333, 0.1236], ["N", 1.0, 0.3333, 0.1236], ["Ga", 0.1667, 0.6667, 0.1651], ["Ga", 0.3333, 1.0, 0.1651], ["Ga", 0.1667, 0.1667, 0.1651], ["Ga", 0.3333, 0.5, 0.1651], ["Ga", 0.5, 0.8333, 0.1651], ["Ga", 0.5, 0.3333, 0.1651], ["Ga", 0.6667, 0.6667, 0.1651], ["Ga", 0.8333, 1.0, 0.1651], ["Ga", 0.6667, 0.1667, 0.1651], ["Ga", 0.8333, 0.5, 0.1651], ["Ga", 0.0, 0.8333, 0.1651], ["Ga", 1.0, 0.3333, 0.1651], ["N", 0.0, 0.5, 0.1787], ["N", 0.1667, 0.8333, 0.1787], ["N", 0.0, 0.0, 0.1787], ["N", 0.1667, 0.3333, 0.1787], ["N", 0.3333, 0.6667, 0.1787], ["N", 0.3333, 0.1667, 0.1787], ["N", 0.5, 0.5, 0.1787], ["N", 0.6667, 0.8333, 0.1787], ["N", 0.5, 0.0, 0.1787], ["N", 0.6667, 0.3333, 0.1787], ["N", 0.8333, 0.6667, 0.1787], ["N", 0.8333, 0.1667, 0.1787], ["Ga", 0.0, 0.5, 0.2202], ["Ga", 0.1667, 0.8333, 0.2202], ["Ga", 0.0, 0.0, 0.2202], ["Ga", 0.1667, 0.3333, 0.2202], ["Ga", 0.3333, 0.6667, 0.2202], ["Ga", 0.3333, 0.1667, 0.2202], ["Ga", 0.5, 0.5, 0.2202], ["Ga", 0.6667, 0.8333, 0.2202], ["Ga", 0.5, 0.0, 0.2202], ["Ga", 0.6667, 0.3333, 0.2202], ["Ga", 0.8333, 0.6667, 0.2202], ["Ga", 0.8333, 0.1667, 0.2202], ["N", 0.1667, 0.6667, 0.2337], ["N", 0.3333, 1.0, 0.2337], ["N", 0.1667, 0.1667, 0.2337], ["N", 0.3333, 0.5, 0.2337], ["N", 0.5, 0.8333, 0.2337], ["N", 0.5, 0.3333, 0.2337], ["N", 0.6667, 0.6667, 0.2337], ["N", 0.8333, 1.0, 0.2337], ["N", 0.6667, 0.1667, 0.2337], ["N", 0.8333, 0.5, 0.2337], ["N", 0.0, 0.8333, 0.2337], ["N", 1.0, 0.3333, 0.2337], ["H", 0.3333, 1.0, 0.2553], ["H", 0.1667, 0.1667, 0.2553], ["H", 0.3333, 0.5, 0.2553], ["H", 0.5, 0.8333, 0.2553], ["H", 0.6667, 0.6667, 0.2553], ["H", 0.6667, 0.1667, 0.2553], ["H", 0.8333, 0.5, 0.2553], ["H", 0.0, 0.8333, 0.2553], ["H", 1.0, 0.3333, 0.2553], ["Mg", 0.9938, 0.3267, 0.6497], ["Al", 0.353, 0.7333, 0.8348], ["O", 0.0244, 0.5914, 0.9], ["O", 0.9892, 0.3434, 0.8477], ["Al", 0.005, 0.9556, 0.8911], ["Al", 0.3692, 0.0171, 0.6528], ["O", 0.5418, 0.362, 0.7287], ["O", 0.5606, 0.1335, 0.7963], ["O", 0.8622, 0.3407, 0.6773], ["Al", 0.6631, 0.9333, 0.8102], ["O", 0.5999, 0.379, 0.9139], ["Mg", 0.3495, 0.9085, 0.7501], ["O", 0.4007, 0.623, 0.8567], ["O", 0.7643, 0.4208, 0.8187], ["O", 0.7022, 0.4708, 0.6771], ["O", 0.331, 0.4326, 0.7345], ["Al", 0.2975, 0.9529, 0.9461], ["Al", 0.212, 0.2134, 0.8105], ["Mg", 0.2123, 0.9344, 0.8409], ["O", 0.7688, 0.8426, 0.8074], ["O", 0.6755, 0.8644, 0.6346], ["O", 0.3594, 0.1564, 0.6345], ["O", 0.4759, 0.0792, 0.903], ["Al", 0.1202, 0.4321, 0.8216], ["Al", 0.4736, 0.4105, 0.9005], ["O", 0.3943, 0.3381, 0.6823], ["Al", 0.4345, 0.4955, 0.8411], ["Mg", 0.9541, 0.6389, 0.8078], ["O", 0.0132, 0.6757, 0.6722], ["O", 0.2512, 0.5481, 0.9133], ["O", 0.0424, 0.0866, 0.9162], ["O", 0.8544, 0.6621, 0.6341], ["O", 0.4425, 0.9585, 0.9626], ["Al", 0.9012, 0.8122, 0.7217], ["Al", 0.8542, 0.508, 0.6567], ["Mg", 0.1463, 0.3142, 0.7525], ["Mg", 0.8607, 0.0278, 0.9449], ["O", 0.2849, 0.1093, 0.9561], ["O", 0.5861, 0.6035, 0.7084], ["Mg", 0.9032, 0.4167, 0.8765], ["Mg", 0.0824, 0.0943, 0.6968], ["Al", 0.1616, 0.7063, 0.6512], ["Al", 0.1765, 0.0549, 0.749], ["Mg", 0.6745, 0.183, 0.6567], ["Al", 0.8218, 0.0146, 0.6531], ["O", 0.1841, 0.6118, 0.823], ["O", 0.1733, 0.3701, 0.6335], ["O", 0.0049, 0.5828, 0.7699], ["O", 0.0609, 0.3658, 0.7863], ["Al", 0.6854, 0.5134, 0.7109], ["O", 0.331, 0.5603, 0.6815], ["O", 0.0201, 0.524, 0.6345], ["Al", 0.3459, 0.4849, 0.9411], ["Al", 0.6258, 0.2455, 0.9001], ["O", 0.6796, 0.8804, 0.9602], ["O", 0.308, 0.1328, 0.8225], ["O", 0.9269, 0.7972, 0.9133], ["Al", 0.9663, 0.4121, 0.763], ["Mg", 0.5051, 0.8521, 0.6513], ["O", 0.5109, 0.8064, 0.7221], ["O", 0.2077, 0.7433, 0.7312], ["O", 0.4885, 0.8234, 0.9021], ["Al", 0.3937, 0.9059, 0.8918], ["O", 0.774, 0.8408, 0.7371], ["O", 0.3527, 0.6426, 0.9607], ["O", 0.0177, 0.3675, 0.7306], ["O", 0.2608, 0.8188, 0.9197], ["O", 0.8016, 0.2935, 0.9106], ["Al", 0.9637, 0.8103, 0.9501], ["Al", 0.4425, 0.4039, 0.7584], ["O", 0.9743, 0.9631, 0.9644], ["O", 0.1663, 0.8583, 0.6339], ["O", 0.4885, 0.4801, 0.9618], ["O", 0.0484, 0.1085, 0.7399], ["Al", 0.6174, 0.9909, 0.7132], ["O", 0.496, 0.4103, 0.864], ["O", 0.0188, 0.4995, 0.9553], ["Al", 0.6765, 0.6644, 0.7949], ["O", 0.9205, 0.9695, 0.8611], ["O", 0.1953, 0.3245, 0.9604], ["O", 0.0323, 0.1015, 0.8145], ["O", 0.5315, 0.0502, 0.7371], ["O", 0.9567, 0.9625, 0.6367], ["Mg", 0.3172, 0.7109, 0.7041], ["O", 0.9618, 0.1617, 0.6797], ["Al", 0.9041, 0.2533, 0.7043], ["O", 0.7765, 0.3233, 0.7647], ["O", 0.6766, 0.3056, 0.8646], ["Mg", 0.6632, 0.4885, 0.9479], ["Al", 0.4103, 0.6469, 0.8938], ["Al", 0.4169, 0.1593, 0.7927], ["Al", 0.1937, 0.1903, 0.9379], ["Al", 0.0371, 0.6969, 0.7416], ["O", 0.8262, 0.6571, 0.9635], ["O", 0.786, 0.6055, 0.7826], ["O", 0.7168, 0.0245, 0.7776], ["O", 0.7198, 0.3528, 0.9629], ["O", 0.1286, 0.8288, 0.9622], ["O", 0.4703, 0.4974, 0.6329], ["O", 0.6637, 0.002, 0.6768], ["O", 0.8338, 0.1594, 0.6322], ["Mg", 0.4993, 0.8299, 0.9445], ["Al", 0.9389, 0.9207, 0.8253], ["O", 0.7002, 0.3513, 0.633], ["O", 0.5023, 0.0109, 0.6321], ["O", 0.0317, 0.8341, 0.819], ["O", 0.4882, 0.8066, 0.8104], ["O", 0.8598, 0.191, 0.961], ["Mg", 0.5257, 0.3601, 0.6512], ["Al", 0.7102, 0.4216, 0.7841], ["Mg", 0.9228, 0.1424, 0.8464], ["O", 0.0476, 0.8653, 0.7444], ["O", 0.5248, 0.343, 0.7831], ["O", 0.2645, 0.384, 0.8252], ["O", 0.2988, 0.0297, 0.7691], ["Al", 0.9762, 0.7088, 0.8865], ["Al", 0.9751, 0.8127, 0.6548], ["Al", 0.8541, 0.3357, 0.9459], ["O", 0.4965, 0.5741, 0.9113], ["O", 0.3384, 0.8609, 0.8559], ["Al", 0.3287, 0.5159, 0.6452], ["O", 0.1056, 0.8861, 0.8762], ["O", 0.2572, 0.1058, 0.7149], ["O", 0.8582, 0.633, 0.7239], ["O", 0.4879, 0.1432, 0.6792], ["Al", 0.6798, 0.4631, 0.8488], ["O", 0.8435, 0.5955, 0.863], ["O", 0.5495, 0.6041, 0.7662], ["Al", 0.1494, 0.6196, 0.9266], ["Al", 0.6568, 0.1346, 0.765], ["Mg", 0.6921, 0.2143, 0.8301], ["O", 0.3252, 0.6701, 0.6321], ["Al", 0.4053, 0.4777, 0.7011], ["O", 0.2681, 0.2505, 0.7739], ["Al", 0.4267, 0.2233, 0.7036], ["Mg", 0.8569, 0.0283, 0.7533], ["O", 0.9585, 0.8877, 0.688], ["O", 0.5987, 0.5598, 0.8246], ["Al", 0.5953, 0.7175, 0.7357], ["O", 0.7829, 0.1183, 0.7264], ["O", 0.3111, 0.3215, 0.9158], ["O", 0.3221, 0.8334, 0.671], ["O", 0.7318, 0.0649, 0.8355]]}, "definitions": "The barrier for holes is the channel's valence edge less the insulator's, and that for electrons is the insulator's conduction edge less the channel's. By our own rule, the glass's valence edge passes over one filled level for every 20 anions, which in oxides usually puts it 0.2 to 0.7 eV under the highest, and with nitrogen can put it further. Its conduction edge passes over up to as many empty levels that are spread over fewer than ten atoms.", "run_times": ["r²SCAN and HSE06 on the channel's crystal (4 atoms): 11 s on 16 vCPUs (Intel Xeon).", "melt, quench and vibrations of the glass with PET-MAD, 6 runs (127 atoms): 1,155 to 2,069 s each on 4 vCPUs (AMD EPYC, Intel Xeon).", "r²SCAN relaxation of the glass in the DFT code, 6 runs (127 atoms): 81 to 301 s each on 16 vCPUs (AMD EPYC, Intel Xeon).", "levels of the glass in the DFT code, once with HSE06 and twice with dielectric-dependent PBE0, 6 runs (127 atoms): 262 to 543 s each on 16 vCPUs (Intel Xeon).", "melt and quench of the insulator on the channel with PET-MAD, 10 runs (311 atoms): 880 to 2,045 s each on 16 vCPUs (AMD EPYC, Intel Xeon).", "r²SCAN relaxation of the stack in the DFT code, 10 runs (401 atoms): 300 to 602 s each on 16 vCPUs (AMD EPYC, Intel Xeon)."]}